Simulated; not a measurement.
{"formula": "LiYbW2O8", "space_group": "P2/c", "property": "magnetic ordering temperature, exchange couplings and magnons", "method": {"name": "r²SCAN linear response, with a classical Monte Carlo", "program": "The DFT code and UppASD 6.0.2", "known_error": "Our tests had too few crystals with such spins to give its error."}, "notes": ["These values belong to the calculated collinear order, which may well not be the real one, and another order would have others.", "The spins are turned slightly, with all the electrons free to relax, and the energy is mapped on E = −Σ J e·e over pairs of unit vectors, so a positive J favours parallel spins.", "The response is on a k-mesh of 63 points, with 492 empty bands and a smearing of 0.05 eV.", "The Curie–Weiss temperature is much rougher than an ordering temperature, and can have the wrong sign where couplings compete.", "With the same couplings, quantum spins S would have mean-field and Curie–Weiss temperatures (S + 1)/S times as large as these classical ones.", "The remaining notes are on the crystal's structure and ground state.", "r²SCAN binds trivalent Yb too weakly, by about 0.6 eV for each Yb atom beyond its usual error, and divalent YbCl₂ by 0.4, in our tests against measurement. It also puts Yb's filled 4f levels too high, which narrows the gap of a compound of divalent Yb or closes it.", "Beside the open 4f shell of trivalent Ce, Eu or Yb, the gap in r²SCAN usually opens at the 4f levels, and was 4 to 8 times too narrow in our tests on five oxides.", "With spin–orbit coupling a gap in r²SCAN is usually too narrow, so it needn't be nearer the real one than the gap without.", "r²SCAN can choose the wrong magnetic order, or give one to a crystal that really has none."], "caution": "Some of these results are doubtful; see the notes after them.", "values": {"neel_temperature_K": null}, "structure": {"cell": {"a": 4.964, "b": 5.864, "c": 10.837, "beta": 114.72}, "sites": [["Li", "2e", 0, 0.2309, 0.25], ["Yb", "2f", 0.5, 0.8161, 0.25], ["W", "4g", 0.2654, 0.32, 0.0159], ["O", "4g", 0.1552, 0.3935, 0.5976], ["O", "4g", 0.2266, 0.1261, 0.1336], ["O", "4g", 0.2822, 0.1356, 0.8877], ["O", "4g", 0.3466, 0.4071, 0.3881]], "relaxed_in": "r²SCAN", "starting_structure": "a calculated one from the Materials Project"}, "ground_state": {"method": "r²SCAN", "program": "dft", "energy_above_hull_meV_per_atom": 0, "magnetic_order": "antiferromagnetic", "kind_of_order_is_decided_in_this_method": false}, "notes_on_the_results": {"notes": ["Because of the f moments of Yb, none of the figures below is given as a value.", "In this calculation it is an insulator. Its spins are Yb 1.00 μB, with what they induce around them. Spin–orbit coupling is left out, and the functional describes the f moments of Yb badly, so what follows may be far from the truth.", "The chief couplings in meV, each with the first atom's number of such neighbours and how their spins lie: Yb–Yb +0.03 (2 at 4.96 Å, parallel), −0.08 (1 at 5.83 Å, parallel), −0.05 (1 at 5.83 Å, opposed), −0.16 (1 at 6.57 Å, parallel), +0.03 (1 at 6.57 Å, opposed), +0.06 (1 at 6.73 Å, parallel), +0.02 (1 at 6.73 Å, opposed).", "All of one atom's couplings add up to: Yb −0.14 meV. In such a sum each counts as positive where it favours this order. The model fades them out between 7 and 14 Å, and each sum is of the faded ones, though the chief couplings are given whole. Pairs that the crystal's symmetry relates have different couplings in this order, which no Heisenberg model on a rigid lattice would give. One cause may be that the order strains the cell, so that the pairs' lengths differ from those listed by up to 0.06 Å. The couplings are therefore averaged, and then add up to: Yb +0.04 meV. In the model, parallel spins lie 0.07 meV per spin above this order, with the structure held.", "Cooled in UppASD, the model ends in another collinear order, 0.14 meV per spin below this order. That gain is 88.9% of the cooled state's energy. In that state the Yb–Yb pairs at 5.83 Å that are parallel in this order have a mean cosine of −1.00, and the Yb–Yb pairs at 6.57 Å that are parallel in this order have a mean cosine of −1.00. That is for the averaged couplings. With those that were calculated, a small turn lowers this order's energy markedly, so a canted state or another order may lie lower.", "In a classical Monte Carlo (UppASD) the cooled state orders at 0.78 K, against 1.2 K in mean field. That state isn't the collinear order that was calculated. Couplings from small turns may not hold so far from the calculated order, so they suggest only that turning some spins would lower it. The Curie–Weiss temperature is −0.38 K.", "In our tests this response put near neighbours' couplings up to about 4 meV too far in favour of the order that it started from. With couplings as weak as these, that can decide whether the order is stable, and raise its temperature and its magnons' energies and speeds.", "The remaining notes are on the crystal's structure and ground state.", "The magnetic order is undecided, since the states that were compared may fill their orbitals differently.", "In its magnetic order, a distortion strains the crystal by up to 0.6% and shifts atoms by up to 0.03 Å, which is averaged out in the structure that is given.", "The ground state's band edges weren't searched for again with spin–orbit coupling, so its gap with that may be too wide."]}, "run_times": {"this_property": ["r²SCAN single point (48 atoms, 36 k-points, spin-polarised, light settings): 74 s on 16 vCPUs (AMD EPYC).", "r²SCAN single point with exchange couplings (48 atoms, 63 k-points, spin-polarised): 27 min on 32 vCPUs (AMD EPYC).", "UppASD, classical Heisenberg Monte Carlo temperature scan with the model's ground state (4 spins and 156 couplings per cell, supercells of some thousands of spins): 22 s on 16 vCPUs (Intel Xeon).", "Together these used 15 vCPU-hours."]}}